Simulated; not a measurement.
{"formula": "C12H14CuN4O4", "space_group": "Fdd2", "property": "Bader charges", "method": {"name": "r²SCAN+rVV10, with Bader's analysis of the density", "program": "our DFT code", "known_error": "In our tests on over 100 crystals, our DFT code's and VASP's mean charges of an element differed by 0.01 e in the median, and by about 0.3 e at most, in perchlorates, where our DFT code's match a calculation with all the electrons."}, "notes": ["Sites are numbered by element in the order of the structure's list, and are given only where an element's atoms differ by 0.05 e or more.", "A Bader charge is not an oxidation state: in a salt it's usually smaller, and in an alloy it also counts how the atoms share the space.", "Our own script averages the atoms' charges, and gives any maximum of the density on a bond between two like atoms of a non-metal or metalloid to those atoms.", "The remaining notes are on the crystal's structure and ground state.", "r²SCAN binds monovalent Cu in oxides too weakly against divalent Cu and the metal, by about 0.1 eV for each Cu atom in our test against measurement. So it makes Cu₂O unstable against CuO and Cu, though the real one is stable.", "Without a U, the gap in r²SCAN+rVV10 of a compound with moments on an open d shell can be several times too narrow.", "r²SCAN+rVV10 can choose the wrong magnetic order, or give one to a crystal that really has none."], "caution": "The crystal's structure or ground state is in some doubt; see the notes after the results.", "structure": {"cell": {"a": 22.259, "b": 23.493, "c": 5.023}, "sites": [["Cu", "8a", 0, 0, 0.0058], ["C", "16b", 0.0512, 0.1943, 0.5001], ["C", "16b", 0.0618, 0.151, 0.2898], ["C", "16b", 0.088, 0.4291, 0.3259], ["C", "16b", 0.0929, 0.0941, 0.959], ["C", "16b", 0.1079, 0.1437, 0.1041], ["C", "16b", 0.1247, 0.3159, 0.9862], ["O", "16b", 0.0563, 0.427, 0.1218], ["O", "16b", 0.0768, 0.4617, 0.5246], ["N", "16b", 0.0228, 0.1086, 0.2487], ["N", "16b", 0.0415, 0.0731, 0.0531], ["H", "16b", -0.0131, 0.0973, 0.3667], ["H", "16b", 0.0177, 0.1789, 0.6414], ["H", "16b", 0.035, 0.2343, 0.4138], ["H", "16b", 0.0885, 0.2889, 0.0617], ["H", "16b", 0.0932, 0.2035, 0.6031], ["H", "16b", 0.0948, 0.039, 0.622], ["H", "16b", 0.1048, 0.3477, 0.8557]], "relaxed_in": "r²SCAN+rVV10", "starting_structure": "a measured one from the Crystallography Open Database"}, "values": {"mean_charges_e": {"Cu": 1.17, "C": 0.45, "O": -1.25, "N": -0.84, "H": 0.12}, "charges_of_unlike_sites_e": {"C1": 0.0, "C2": 0.48, "C3": 1.72, "C4": 0.53, "C5": -0.01, "C6": 0.0, "O1": -1.28, "O2": -1.21, "N1": -0.9, "N2": -0.79, "H1": 0.56, "H2": 0.03, "H3": 0.03, "H4": 0.03, "H5": 0.1, "H6": 0.05, "H7": 0.06}, "mean_basin_volumes_Å3": {"Cu": 12.8, "C": 8.7, "O": 15.9, "N": 12.3, "H": 6.1}}, "ground_state": {"method": "r²SCAN+rVV10", "program": "our DFT code", "energy_above_hull_meV_per_atom": 192, "magnetic_order": "antiferromagnetic"}, "notes_on_the_results": {"notes": ["The basins leave out 4% of the cell, where the density is under 0.001 electrons per bohr³.", "The remaining notes are on the crystal's structure and ground state.", "Its volume ends 6% smaller than in the measured structure from which it began."]}, "run_times": {"this_property": ["Our DFT code, r²SCAN+rVV10 single point with Bader charges (70 atoms, 81 k-points, spin-polarised): 4.0 min on 16 vCPUs (AMD EPYC)."]}}